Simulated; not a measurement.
{"formula": "Y5RhPt2", "space_group": "Pbam", "property": "relaxed structure and formation energy", "method": {"name": "r²SCAN", "program": "our DFT code", "known_error": "On alloys and other crystals with few anions or none in our tests, it missed measured formation enthalpies by 0.05 eV per atom and volumes by 1.5% on average. Its competing phases and elements may have used any of our builds. Put on one zero, their energies agreed within 0.13 meV per atom in nine of ten, but about one magnetic run in fifty ended in another state."}, "notes": ["A learned potential took the relaxation's first steps, and DFT finished it. No distortion of lower symmetry was looked for, except any that an order of spins or orbitals brings, so the crystal may be unstable against one.", "The values with spin–orbit coupling rest on a further run, with no atom moved. All the others leave it out. In our tests on six compounds, our DFT code and VASP differed by 0.01 eV per atom on average in the coupling's effect on the formation energy.", "The hull is built from a list of measured and predicted phases of these elements, in the same method. Most of those were relaxed by a learned potential and then loosely by DFT, which in a few left the potential's cell as it was.", "In our tests the cohesive energies of 22 transition metals missed by 0.4 eV per atom on average, and a compound carries its elements' errors in proportion.", "The states at the Fermi level are averaged over about 0.1 eV.", "A label such as Y1 counts that element's sites, in the structure's order.", "The formation energy is relative to hcp Y (ferromagnetic in r²SCAN, unlike the real metal; the moments lower that metal by about 40 meV per Y atom), fcc Rh and fcc Pt.", "Our list of phases has no other structure of this formula, so none was compared."], "values": {"formation_energy_eV_per_atom": -0.941, "energy_above_hull_meV_per_atom": 30, "cohesive_energy_eV_per_atom": 5.62, "band_gap_eV": 0.0, "states_at_fermi_level_per_eV_per_atom": 0.74, "unenhanced_sommerfeld_coefficient_mJ_per_K2_per_mol_of_atoms": 1.74, "density_g_per_cm3": 7.92, "volume_Å3_per_atom": 24.59, "magnetic_order": "none", "formation_energy_with_spin_orbit_eV_per_atom": -0.93, "band_gap_with_spin_orbit_eV": 0.0, "states_at_fermi_level_with_spin_orbit_per_eV_per_atom": 0.76, "dimensions_of_bonding": 3, "is_polar": false, "nearest_neighbours_Å": {"Y–Rh": 2.73, "Y–Pt": 2.98}, "neighbours": {"Y1": "4 Pt at 2.98 Å and 6 Y (4 at 3.47 and 2 at 3.54 Å)", "Y2": "1 Rh at 2.73 Å, 4 Pt (2 at 3.03 and 2 at 3.14 Å) and 5 Y (2 at 3.49, 1 at 3.54 and 2 at 3.62 Å)", "Y3": "2 Rh at 2.74 Å, 2 Pt at 2.98 and 3.00 Å and 7 Y at 3.47 to 3.62 Å", "Rh": "6 Y (2 at 2.73 and 4 at 2.74 Å) [octahedron, angles 79 to 101°]", "Pt": "8 Y at 2.98 to 3.14 Å"}, "lowest_mixture_of_other_formulas": [{"formula": "Y5Pt3", "space_group": "P4/ncc", "share_of_atoms": 0.667, "formation_energy_eV_per_atom": -1.088, "structure_is_from": "Alexandria"}, {"formula": "Y5Rh3", "space_group": "P4/ncc", "share_of_atoms": 0.333, "formation_energy_eV_per_atom": -0.737, "structure_is_by_analogy": true}], "energy_above_that_mixture_meV_per_atom": 30}, "structure": {"cell": {"a": 7.759, "b": 12.013, "c": 4.221}, "sites": [["Y", "2a", 0, 0, 0], ["Y", "4g", 0.1651, 0.2995, 0], ["Y", "4h", 0.1749, 0.5926, 0.5], ["Rh", "2c", 0, 0.5, 0], ["Pt", "4h", 0.0376, 0.8261, 0.5]], "relaxed_in": "r²SCAN", "before_relaxation": {"source": "a calculated one from the Alexandria database", "space_group": "Pbam", "cell": {"a": 7.774, "b": 12.051, "c": 4.253}, "sites": [["Y", "2a", 0, 0, 0], ["Y", "4g", 0.1632, 0.2977, 0], ["Y", "4h", 0.1759, 0.5923, 0.5], ["Rh", "2c", 0, 0.5, 0], ["Pt", "4h", 0.0402, 0.8259, 0.5]]}}, "notes_on_the_results": {"notes": ["No lower state came from starting with parallel or opposed spins."]}, "run_times": {"relaxation_and_ground_state": ["The learned potential PET-MAD, first guess at the structure, which DFT may not use (16 atoms): 13 s on 4 vCPUs (Intel Xeon).", "Our DFT code, r²SCAN single point, 2 runs (16 atoms): 21 s (108 k-points, light settings) and 31 s (30 k-points, spin-polarised) on 4 vCPUs.", "Our DFT code, r²SCAN single point, 10 runs: from 12 s (16 atoms, 240 k-points) to 27 s (32 atoms, 54 k-points, spin-polarised, light settings) on 16 vCPUs (AMD EPYC), summing to 3.0 min.", "Our DFT code, r²SCAN relaxation (16 atoms, 120 k-points, 8 steps): 29 s on 16 vCPUs (AMD EPYC).", "Our DFT code, r²SCAN single point with band energies (16 atoms, 112 k-points, bands at 126 k-points): 19 s on 16 vCPUs (AMD EPYC).", "Our DFT code, r²SCAN single point with density of states (16 atoms, 48 k-points, 384-point k-mesh for the density of states): 14 s on 16 vCPUs (AMD EPYC).", "Our DFT code, r²SCAN+SOC single point with density of states (16 atoms, 48 k-points, 384-point k-mesh for the density of states): 57 s on 16 vCPUs (AMD EPYC).", "Together these used 84 vCPU-minutes."]}}